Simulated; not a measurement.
{"formula": "Zr8Sn", "space_group": "I4/mmm", "property": "orbital make-up of the electronic states", "method": {"name": "r²SCAN, with Löwdin's projections of the states", "program": "our DFT code", "known_error": "In our tests on 61 crystals, our DFT code and VASP agreed within 0.05 eV on a centre and 1 point on a share nine times in ten, but another choice of orbitals often changes a share by 10 to 60% of itself, and typically moves a centre by 0.1 eV, or by 0.3 for an early metal's d and 0.7 for a metal's p."}, "notes": ["Our DFT code projects the states on free atoms' orbitals, made orthogonal by Löwdin's method, and our own script averages over energy, so counts and shares are approximate.", "A shell's centre is the mean energy of the middle 80% of its filled states, over all its element's atoms, and its marks are the means around their 10% and 90% points. Its count includes its share of the bonds, so a formally empty shell has one too.", "Energies are from the Fermi level, and states are counted down to −17 eV. A shell may have gaps between its marks, so its centre is a mean and needn't be a level. Weight in a distant band can pull a mark far out, and the centre too.", "Densities of states are of both spins, and are converged to about 5%, except beside narrow peaks and in dips. Those at the Fermi level are averaged over about 0.1 eV, so beside a steep edge they take in its tail.", "The rest of the states lies in shells that aren't named, such as most elements' outer s, or in no orbital, as between the atoms. Most metals' empty p shells aren't projected on, so their neighbours' counts and shares take in part of that weight.", "These states are calculated without spin–orbit coupling, which would split Sn 5p."], "structure": {"cell": {"a": 9.738, "c": 4.348}, "sites": [["Zr", "8h", 0.3351, 0.3351, 0], ["Zr", "8i", 0.332, 0, 0], ["Sn", "2a", 0, 0, 0]], "relaxed_in": "r²SCAN", "starting_structure": "a calculated one from the Alexandria database"}, "values": {"filled_shells": {"Zr 4d": {"electrons_per_atom": 3.1, "centre_eV": -1.39, "lower_mark_eV": -2.9, "upper_mark_eV": -0.3}, "Sn 5s": {"electrons_per_atom": 1.3, "centre_eV": -8.12, "lower_mark_eV": -8.5, "upper_mark_eV": -5.3}, "Sn 5p": {"electrons_per_atom": 3.1, "centre_eV": -2.9, "lower_mark_eV": -4.3, "upper_mark_eV": -0.9}}, "states_at_the_fermi_level_per_eV_per_atom": 0.99, "mean_states_per_eV_per_atom_in_ranges_from_the_fermi_level": {"−1.5 to 0 eV": 1.15, "−0.3 to 0 eV": 0.97, "0 to 0.3 eV": 1.0, "0 to 1.5 eV": 1.07}, "shares_at_the_fermi_level_percent": {"Zr 4d": 87, "Sn 5p": 2, "Sn 5s": 1, "the rest": 10}, "states_at_the_fermi_level_per_eV_per_atom_of_its_element": {"Zr 4d": 0.97, "Sn 5s": 0.054, "Sn 5p": 0.19}}, "ground_state": {"method": "r²SCAN", "program": "our DFT code", "energy_above_hull_meV_per_atom": 33, "magnetic_order": "none"}, "notes_on_the_results": {"notes": ["Within 1.5 eV of the Fermi level the density of states, per eV and atom and averaged over about 0.1 eV, is highest (1.65) at −0.65 eV. It stays above half of that from −2.58 to +1.13 eV, which reaches beyond those 1.5 eV. Within 1.5 eV of the Fermi level it is lowest (0.67) at +1.30 eV."]}, "run_times": {"this_property": ["Our DFT code, r²SCAN single point with density of states (9 atoms, 9×9×9 k-mesh, 17×17×17 k-mesh for the density of states): 28 s on 16 vCPUs (AMD EPYC)."]}}